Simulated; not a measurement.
{"material": "amorphous SiO₂/largely crystalline HfO₂ with an oxide layer of 50% Ag and 50% Sr, at 10.9×10¹⁴ cations/cm²", "family": "thinner and thicker dipole layers between amorphous silica and largely crystalline hafnia", "design": {"dopant": "Ag", "codopant": "Sr", "share": 50, "cations": 12}, "added_cations_1e14_per_cm2": {"Ag": 5.44, "Sr": 5.44}, "method": "Learned potentials made this structure. NEP89 quenched the two films, and PET-MAD relaxed them, and then, with every mass set to 25 u, melted the middle of the stack at 5000 K, held it at 3200 K for 4.5 ps, cooled it to 1400 K in 9 ps and then to 100 K, and relaxed it. r²SCAN at 500 eV (PAW, Γ point, dipole correction) then relaxed it for up to 12 steps, towards 0.12 eV/Å. Atoms tagged 0 stayed where the potentials put them, and those tagged 2 moved as one body. The undoped stacks' and crystalline oxides' values were calculated beforehand in the DFT code, with the same PAW files. A threshold shift is the vacuum step of a blank, which is the same stack with a layer of HfO₂, less this stack's. The blank's layer has as many cations as this one. What HSE06 adds to the blank is taken from a blank with eight. No cell was tested for whether bonds still join the silica to the hafnia.", "check_against_measurements": "At this dose the method failed its check. With La, Al and Y, mean shifts from the blank were 0.37 V off, where predicting no shift gives 0.29, though the three came out in the measured order. From the stack with no layer, which wasn't the check's zero, they were 0.20 V off. The measured values were interpolated or scaled from other doses, and the other elements and quantities are unchecked at this one. No measured shift was compared for Ag. Measured with Sr alone, in other stacks: the most negative of five caps of unknown dose (Kirsch et al., Applied Physics Letters, 2008), whose shifts were 0.25 to 0.6 V in size (Sivasubramani et al., VLSI Symposium 2007).", "limits": "There is no silicon channel, gate metal or fixed charge, and the layer was put at the interface by hand. The potentials have no explicit long-range electrostatics. PET-MAD's energies favour large dipoles more than r²SCAN's do, so it probably exaggerates differences between layers. The slab's free faces can set its gap. The melt's height is fixed by an assumed volume for each oxide, which the added thickness mostly repeats.", "note": "This is one small glass. Its step scatters from glass to glass by 0.6 to 1.2 V, depending on the layer, so only the mean of many is a prediction. A state's shares are as the DFT code divides it among the atoms, and another division would give other shares.", "zero_of_the_shifts": "The blank only adds HfO₂ to HfO₂, which should shift nothing, yet its vacuum step lies 0.41 ± 0.05 V from that of the stack with no layer, for an unknown cause. So the zero of these shifts is unsure by about that much, and those from the blank were mostly more negative than the measured ones.", "threshold_shift_of_all_cells_V": {"mean": -1.502, "standard_error": 0.084, "cells": 121, "mean_from_the_stack_with_no_layer": -1.075}, "r2SCAN": {"vacuum_step_hafnia_less_silica_eV": 2.395, "slab_gap_eV": 0.971, "highest_filled_state_shares": {"O": 0.61, "Si": 0.01, "Hf": 0.03, "Sr": 0.01, "Ag": 0.35}, "lowest_empty_state_shares": {"O": 0.54, "Si": 0.11, "Hf": 0.0, "Sr": 0.0, "Ag": 0.34}, "threshold_shift_V": -4.226, "largest_force_left_eV_per_angstrom": 1.021, "dopants": {"Ag": {"effective_coordination_number": 4.17, "oxygen_bond_angstrom": 2.393, "share_of_its_oxygens_on_Si": 0.77, "share_of_its_oxygens_on_Hf": 0.27}, "Sr": {"effective_coordination_number": 4.9, "oxygen_bond_angstrom": 2.488, "share_of_its_oxygens_on_Si": 0.58, "share_of_its_oxygens_on_Hf": 0.5}}, "Si_O_Si_bridges": 41, "oxygens_on_one_Si": 14, "O_O_bonds": 0}, "structure_from_the_learned_potentials": {"cell_angstrom": [10.5, 10.5, 30.0], "elements": "O Si O Si O O O Si Si Si Si O O O O O O O Si O O O O O O O O Si Si O O O Si Si Si Si O O O O O Si O Si Si O O Si O O O Si Si Si O O Si O O O O O O O O O O Si Si O O Si O O O Hf Hf O O O O Hf Hf O O Hf O O O Hf Hf O Hf O O O O O O Hf Hf Hf O Hf Hf O O O O O O O O O Hf Hf Hf O O O O Hf Hf O O O Hf O O Hf O Hf Hf O Hf O O O O Hf O O O O O O O O O O Sr O Ag Sr Ag Sr Ag O Ag Sr Sr Ag O Sr Ag", "tags": "000111001000100001110011001000101100001100001110000111111100111110111110122111221122221221111121112222111211111111122221222222111121212122122222111111111111111111111", "positions_angstrom": [[5.39, 8.342, 5.985], [2.246, 3.444, 6.069], [2.34, 6.485, 8.053], [3.597, 9.083, 10.94], [9.001, 5.474, 10.694], [4.548, 8.371, 14.881], [1.194, 2.421, 5.351], [0.856, 8.887, 6.567], [7.786, 4.472, 10.414], [4.861, 2.137, 6.683], [2.404, 6.354, 6.424], [0.125, 1.775, 7.676], [9.593, 9.406, 10.763], [1.341, 10.381, 6.13], [5.27, 7.155, 8.3], [6.27, 3.005, 6.695], [5.158, 4.375, 8.544], [3.606, 2.933, 10.536], [2.653, 1.632, 10.97], [7.733, 5.733, 14.054], [3.773, 2.955, 5.776], [7.704, 4.504, 8.579], [9.21, 0.229, 16.611], [1.832, 5.181, 14.922], [3.962, 6.274, 6.055], [1.108, 8.76, 8.165], [2.493, 8.139, 10.236], [6.443, 4.4, 7.548], [5.823, 9.786, 6.599], [7.312, 9.922, 6.01], [7.528, 0.418, 10.365], [1.628, 7.661, 5.829], [6.367, 5.506, 13.138], [7.118, 1.814, 11.025], [0.986, 2.712, 8.656], [5.941, 8.342, 9.156], [6.418, 5.698, 6.556], [5.719, 9.681, 8.227], [3.356, 0.17, 10.707], [3.726, 8.814, 12.546], [4.353, 1.982, 8.234], [0.433, 1.247, 6.173], [5.031, 0.62, 6.125], [8.786, 10.09, 6.562], [9.186, 0.176, 15.02], [5.072, 8.608, 10.466], [5.904, 7.092, 12.826], [1.553, 7.498, 9.066], [9.752, 8.802, 6.299], [9.444, 0.815, 5.711], [1.853, 4.984, 5.734], [1.193, 5.352, 16.432], [0.098, 5.171, 10.376], [5.111, 8.412, 13.385], [6.272, 9.558, 13.164], [2.257, 1.802, 12.516], [6.297, 0.62, 13.778], [6.094, 2.551, 10.033], [0.121, 3.906, 9.304], [8.699, 10.322, 8.178], [7.517, 8.348, 9.57], [6.678, 4.976, 11.522], [1.494, 6.872, 17.001], [0.391, 6.62, 9.686], [1.458, 1.74, 9.86], [2.088, 3.343, 7.668], [0.903, 4.85, 11.664], [8.445, 9.729, 9.722], [4.712, 3.038, 9.379], [8.302, 2.958, 10.884], [6.489, 1.623, 12.468], [5.295, 6.881, 6.699], [7.513, 7.262, 17.015], [7.785, 0.431, 24.645], [7.457, 9.181, 22.831], [4.657, 5.672, 20.544], [7.398, 3.912, 19.257], [6.15, 8.971, 18.872], [10.226, 0.436, 24.594], [4.928, 9.187, 22.635], [5.969, 5.594, 18.975], [8.13, 5.601, 16.222], [1.094, 3.931, 23.12], [2.534, 3.93, 24.647], [4.975, 7.435, 24.593], [8.931, 5.681, 24.22], [6.121, 3.927, 20.979], [7.785, 3.931, 24.649], [2.208, 2.181, 22.832], [9.9, 2.138, 20.487], [7.217, 7.219, 19.097], [8.781, 2.513, 18.737], [2.089, 3.922, 19.405], [6.023, 0.432, 20.968], [2.535, 0.43, 24.646], [3.38, 2.346, 18.852], [8.853, 7.652, 20.242], [0.882, 0.425, 21.013], [7.457, 2.182, 22.833], [3.679, 5.68, 24.221], [3.68, 9.179, 24.22], [6.344, 3.932, 23.121], [9.456, 9.176, 14.4], [9.887, 5.706, 20.494], [10.139, 9.283, 20.556], [2.207, 9.181, 22.832], [0.801, 3.909, 21.012], [6.123, 7.362, 20.95], [5.973, 2.453, 18.834], [0.81, 5.65, 19.167], [8.92, 0.318, 20.262], [0.85, 9.175, 18.956], [3.597, 0.386, 20.442], [3.576, 3.922, 20.829], [4.764, 2.148, 20.461], [1.094, 0.431, 23.121], [8.931, 2.181, 24.222], [10.226, 3.936, 24.59], [10.18, 2.188, 22.636], [0.858, 7.442, 20.975], [7.786, 7.431, 24.646], [1.095, 7.431, 23.118], [8.93, 9.181, 24.221], [2.535, 7.429, 24.644], [10.179, 9.19, 22.634], [10.178, 5.69, 22.635], [4.798, 9.213, 20.439], [7.087, 4.182, 16.916], [10.31, 1.23, 14.362], [2.097, 7.38, 19.224], [2.207, 5.679, 22.832], [2.186, 0.408, 18.922], [6.344, 7.431, 23.12], [3.569, 7.458, 20.682], [6.344, 0.43, 23.12], [8.796, 3.954, 20.8], [7.458, 5.68, 22.834], [10.226, 7.436, 24.591], [3.325, 5.619, 18.916], [3.68, 2.18, 24.222], [4.93, 2.187, 22.638], [4.975, 3.935, 24.593], [4.976, 0.432, 24.592], [4.928, 5.69, 22.636], [10.075, 4.99, 16.168], [1.825, 4.083, 17.244], [3.386, 9.037, 18.708], [5.257, 4.697, 13.907], [0.877, 2.124, 19.112], [7.686, 0.714, 14.566], [10.494, 2.285, 16.945], [4.946, 0.978, 14.518], [4.845, 8.524, 17.056], [8.487, 7.924, 12.614], [8.348, 2.216, 8.167], [0.731, 3.578, 13.54], [4.081, 3.043, 13.287], [8.571, 5.581, 18.808], [10.291, 0.332, 12.296], [7.433, 0.513, 18.389], [4.629, 3.805, 17.185], [0.125, 8.301, 16.099], [2.058, 0.643, 16.955], [2.748, 0.031, 14.841], [3.285, 6.662, 14.876]]}, "structure_after_r2SCAN": {"cell_angstrom": [10.5, 10.5, 30.0], "elements": "O Si O Si O O O Si Si Si Si O O O O O O O Si O O O O O O O O Si Si O O O Si Si Si Si O O O O O Si O Si Si O O Si O O O Si Si Si O O Si O O O O O O O O O O Si Si O O Si O O O Hf Hf O O O O Hf Hf O O Hf O O O Hf Hf O Hf O O O O O O Hf Hf Hf O Hf Hf O O O O O O O O O Hf Hf Hf O O O O Hf Hf O O O Hf O O Hf O Hf Hf O Hf O O O O Hf O O O O O O O O O O Sr O Ag Sr Ag Sr Ag O Ag Sr Sr Ag O Sr Ag", "tags": "000111001000100001110011001000101100001100001110000111111100111110111110122111221122221221111121112222111211111111122221222222111121212122122222111111111111111111111", "positions_angstrom": [[5.39, 8.342, 5.985], [2.246, 3.444, 6.069], [2.34, 6.485, 8.053], [3.6, 9.021, 10.947], [9.004, 5.467, 10.588], [4.663, 8.314, 14.778], [1.194, 2.421, 5.351], [0.856, 8.887, 6.567], [7.79, 4.465, 10.34], [4.861, 2.137, 6.683], [2.404, 6.354, 6.424], [0.125, 1.775, 7.676], [9.764, 9.222, 10.521], [1.341, 10.381, 6.13], [5.27, 7.155, 8.3], [6.27, 3.005, 6.695], [5.158, 4.375, 8.544], [3.668, 2.862, 10.57], [2.67, 1.572, 10.952], [7.992, 5.405, 13.621], [3.773, 2.955, 5.776], [7.704, 4.504, 8.579], [9.489, -0.508, 16.164], [2.055, 4.694, 14.392], [3.962, 6.274, 6.055], [1.108, 8.76, 8.165], [2.493, 8.104, 10.218], [6.443, 4.4, 7.548], [5.823, 9.786, 6.599], [7.312, 9.922, 6.01], [7.696, 0.377, 10.451], [1.628, 7.661, 5.829], [6.488, 5.479, 12.984], [7.207, 1.783, 11.053], [0.986, 2.712, 8.656], [5.941, 8.342, 9.156], [6.418, 5.698, 6.556], [5.719, 9.681, 8.227], [3.377, 0.109, 10.697], [3.704, 8.624, 12.506], [4.353, 1.982, 8.234], [0.433, 1.247, 6.173], [5.031, 0.62, 6.125], [8.786, 10.09, 6.562], [9.13, -0.108, 14.63], [5.072, 8.582, 10.449], [6.172, 7.154, 12.76], [1.553, 7.498, 9.066], [9.752, 8.802, 6.299], [9.444, 0.815, 5.711], [1.853, 4.984, 5.734], [1.519, 4.754, 15.967], [0.113, 5.193, 10.329], [5.202, 8.38, 13.289], [5.993, 9.784, 12.986], [2.114, 1.666, 12.436], [6.265, 0.703, 13.796], [6.137, 2.384, 9.985], [0.121, 3.906, 9.304], [8.699, 10.322, 8.178], [7.519, 8.333, 9.531], [6.603, 4.995, 11.287], [1.864, 6.27, 16.505], [0.36, 6.622, 9.61], [1.521, 1.719, 9.791], [2.088, 3.343, 7.668], [0.848, 4.924, 11.659], [8.511, 9.67, 9.712], [4.767, 2.996, 9.41], [8.338, 2.97, 10.804], [6.708, 1.722, 12.546], [5.295, 6.881, 6.699], [7.579, 6.672, 16.574], [8.055, -0.303, 24.095], [7.726, 8.447, 22.282], [4.918, 4.937, 20.012], [7.608, 3.201, 18.699], [6.406, 8.288, 18.443], [10.495, -0.298, 24.044], [5.198, 8.453, 22.085], [6.265, 4.899, 18.467], [8.448, 4.997, 16.056], [1.364, 3.197, 22.57], [2.804, 3.196, 24.097], [5.245, 6.702, 24.044], [9.2, 4.947, 23.67], [6.379, 3.181, 20.417], [8.054, 3.197, 24.099], [2.477, 1.447, 22.282], [10.125, 1.442, 19.963], [7.438, 6.562, 18.67], [8.995, 1.782, 18.218], [2.374, 3.212, 18.843], [6.285, -0.263, 20.402], [2.804, -0.304, 24.096], [3.606, 1.546, 18.291], [9.126, 6.878, 19.739], [1.16, -0.33, 20.413], [7.726, 1.448, 22.283], [3.949, 4.946, 23.671], [3.95, 8.445, 23.67], [6.614, 3.198, 22.572], [9.388, 9.176, 13.581], [10.217, 4.974, 19.962], [10.352, 8.537, 20.045], [2.476, 8.447, 22.282], [1.062, 3.247, 20.453], [6.371, 6.626, 20.435], [6.214, 1.74, 18.268], [1.053, 4.909, 18.533], [9.185, -0.405, 19.716], [1.043, 8.393, 18.447], [3.829, -0.306, 20.016], [3.833, 3.178, 20.261], [5.024, 1.412, 19.93], [1.363, -0.303, 22.571], [9.2, 1.448, 23.672], [10.495, 3.202, 24.041], [10.449, 1.454, 22.086], [1.124, 6.669, 20.423], [8.055, 6.697, 24.096], [1.364, 6.697, 22.568], [9.2, 8.447, 23.671], [2.804, 6.696, 24.094], [10.448, 8.456, 22.085], [10.448, 4.956, 22.085], [5.013, 8.518, 19.946], [7.365, 3.478, 16.374], [10.034, 1.197, 14.108], [2.378, 6.663, 18.706], [2.476, 4.946, 22.282], [2.371, -0.296, 18.566], [6.614, 6.697, 22.57], [3.838, 6.719, 20.162], [6.613, -0.304, 22.57], [9.041, 3.29, 20.207], [7.727, 4.946, 22.284], [10.495, 6.702, 24.041], [3.6, 4.91, 18.385], [3.949, 1.446, 23.672], [5.199, 1.453, 22.088], [5.244, 3.201, 24.043], [5.245, -0.301, 24.042], [5.198, 4.956, 22.087], [10.381, 4.437, 15.723], [2.16, 3.394, 16.635], [3.594, 8.375, 18.261], [5.312, 4.774, 13.735], [1.107, 1.476, 18.63], [7.535, 0.448, 14.748], [10.696, 1.688, 16.506], [4.975, 1.268, 14.545], [5.159, 7.221, 16.76], [8.816, 7.459, 12.273], [8.331, 2.16, 8.265], [0.338, 3.395, 13.343], [3.656, 3.29, 13.475], [8.845, 4.896, 18.123], [10.574, 0.143, 12.093], [7.633, -0.21, 17.867], [4.935, 2.914, 16.519], [0.59, 8.373, 16.188], [1.986, -0.143, 16.573], [2.984, -0.179, 14.571], [3.47, 6.408, 14.659]]}, "run_times": ["melt and quench of 2 cells with the learned potential PET-MAD, 64 runs (165 atoms): 2,866 to 7,043 s each on 4 vCPUs (AMD EPYC, Intel Xeon).", "r²SCAN relaxation, 124 runs (165 atoms): 115 to 1,288 s each on 16 vCPUs (AMD EPYC, Intel Xeon).", "HSE06 single point, 4 runs (165 atoms): 513 to 999 s each on 16 vCPUs (AMD EPYC, Intel Xeon)."]}